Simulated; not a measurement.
{"formula": "PbLuCuS3", "space_group": "Cmcm", "property": "effective masses", "method": {"name": "r²SCAN without spin–orbit coupling or phonons, as the bare bands' conductivity masses, averaged over each edge's carriers at 300 K", "program": "The DFT code and BoltzTraP2 26.3.1", "known_error": "Without spin–orbit coupling, masses in compounds of Tl, Pb, Bi, Po or At can be far off, and in our tests on two lead chalcogenides were about four times the measured ones or more."}, "notes": ["A carrier's mass is the harmonic mean over directions.", "The distance to the next band is the least at one k-point, among the states within 0.1 eV of the edge.", "Spin–orbit coupling on its heavy atoms can change the masses markedly.", "Coordinates of k are in the reciprocal axes of the conventional cell.", "The remaining notes are on the crystal's structure and ground state.", "r²SCAN puts Cu's and Ag's filled d levels too high, so such a compound's gap is typically 0.6 to 1.1 eV too narrow, and can close.", "With spin–orbit coupling a gap in r²SCAN is usually too narrow, so it needn't be nearer the real one than the gap without."], "caution": "Some of these results are doubtful; see the notes after them.", "values": {"electron_mass_mₑ": 0.59, "electron_masses_by_direction_mₑ": {"along a": 0.42, "along b": 0.63, "along c": 0.89}, "electron_density_of_states_mass_mₑ": 1.5, "effective_density_of_conduction_states_at_300_K_per_cm3": 4.6e+19, "conduction_bottom_at": "near k = (0.37, 1, 0)", "distance_to_the_next_conduction_band_eV": 0.34, "hole_mass_mₑ": 1.6, "hole_masses_by_direction_mₑ": {"along a": 0.96, "along b": 2.2, "along c": 2.9}, "hole_density_of_states_mass_mₑ": 3.3, "effective_density_of_valence_states_at_300_K_per_cm3": 1.5e+20, "valence_top_at": "zone-boundary point k = (0, 1, 0)", "distance_to_the_next_valence_band_eV": 0.0}, "structure": {"cell": {"a": 3.87, "b": 12.977, "c": 10.029}, "sites": [["Pb", "4c", 0, 0.2484, 0.25], ["Lu", "4a", 0, 0, 0], ["Cu", "4c", 0, 0.5312, 0.25], ["S", "4c", 0, 0.9256, 0.25], ["S", "8f", 0, 0.3647, 0.5638]], "relaxed_in": "r²SCAN", "starting_structure": "a calculated one from the Materials Project"}, "ground_state": {"method": "r²SCAN", "program": "dft", "energy_above_hull_meV_per_atom": 0, "magnetic_order": "none"}, "notes_on_the_results": {"notes": ["HSE06 puts the valence top at Γ, so the holes' masses may differ from these.", "The remaining notes are on the crystal's structure and ground state.", "The crystal's relaxation began in space group Cmc2_1 with 12 atoms in the primitive cell, and ended within 0.03 Å of the higher symmetry of space group Cmcm."]}, "run_times": {"this_property": ["r²SCAN single point with band energies (12 atoms, 48 k-points, bands at 50 k-points): 21 s on 4 vCPUs (Intel Xeon).", "r²SCAN single point with band energies, 5 runs (12 atoms, 48 k-points): from 22 s (bands at 258 k-points) to 45 s (bands at 251 k-points) on 16 vCPUs (Intel Xeon), summing to 2.9 min.", "BoltzTraP2, band interpolation and Boltzmann transport (12 atoms, 6 bands, 761 irreducible k-points): 20 s on 4 vCPUs (Intel Xeon).", "Together these used 49 vCPU-minutes."]}}